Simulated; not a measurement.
{"formula": "LaMnF7", "space_group": "P2_1/c", "property": "Bader charges", "method": {"name": "r²SCAN+U (U = 1.7 eV on Mn), with Bader's analysis of the density", "program": "our DFT code", "known_error": "In our tests on over 100 crystals, our DFT code's and VASP's mean charges of an element differed by 0.01 e in the median, and by about 0.3 e at most, in perchlorates, where our DFT code's match a calculation with all the electrons."}, "notes": ["Sites are numbered by element in the order of the structure's list, and are given only where an element's atoms differ by 0.05 e or more.", "A Bader charge is not an oxidation state: in a salt it's usually smaller, and in an alloy it also counts how the atoms share the space.", "Our own script averages the atoms' charges, and gives any maximum of the density on a bond between two like atoms of a non-metal or metalloid to those atoms.", "The remaining notes are on the crystal's structure and ground state.", "In our tests on five chlorides and bromides, the gap in r²SCAN with a U was up to 1.5 eV too narrow. We have tested no fluoride, whose gap may be several eV too narrow.", "r²SCAN+U can choose the wrong magnetic order, or give one to a crystal that really has none."], "caution": "The crystal's structure or ground state is in some doubt; see the notes after the results.", "structure": {"cell": {"a": 9.113, "b": 5.428, "c": 12.212, "beta": 118.92}, "sites": [["La", "4e", 0.1904, 0.238, 0.2619], ["Mn", "4e", 0.2768, 0.7436, 0.042], ["F", "4e", 0.0407, 0.6297, 0.7237], ["F", "4e", 0.0506, 0.7372, 0.954], ["F", "4e", 0.2673, 0.5616, 0.163], ["F", "4e", 0.2713, 0.0198, 0.1225], ["F", "4e", 0.2888, 0.5728, 0.4234], ["F", "4e", 0.2848, 0.0358, 0.4638], ["F", "4e", 0.4969, 0.2387, 0.3675]], "relaxed_in": "r²SCAN+U (U = 1.7 eV on Mn)", "starting_structure": "a guess, made by putting other elements into another crystal's structure, and relaxing or resizing it with learned potentials"}, "values": {"mean_charges_e": {"La": 2.44, "Mn": 2.31, "F": -0.68}, "charges_of_unlike_sites_e": {"F1": -0.77, "F2": -0.66, "F3": -0.67, "F4": -0.66, "F5": -0.66, "F6": -0.66, "F7": -0.67}, "mean_basin_volumes_Å3": {"La": 17.7, "Mn": 6.2, "F": 14.7}}, "ground_state": {"method": "r²SCAN+U", "program": "our DFT code", "energy_above_hull_meV_per_atom": 0, "magnetic_order": "antiferromagnetic", "kind_of_order_is_decided_in_this_method": false}, "notes_on_the_results": {"notes": ["The basins leave out 4% of the cell, where the density is under 0.001 electrons per bohr³.", "The remaining notes are on the crystal's structure and ground state.", "The magnetic order is undecided, since the lowest states are too close to rank with confidence.", "The gap depends on the order: in r²SCAN+U and on the same k-points, another state, with a net moment of 1.5 μB per formula unit, has a gap that is 0.09 eV narrower."]}, "run_times": {"this_property": ["Our DFT code, r²SCAN+U single point with Bader charges (36 atoms, 72 k-points, spin-polarised): 2.0 min on 16 vCPUs (AMD EPYC)."]}}